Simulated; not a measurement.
{"formula": "HfTaO3N", "space_group": "P2_1", "property": "orbital make-up of the electronic states", "method": {"name": "r²SCAN, with Löwdin's projections of the states", "program": "our DFT code", "known_error": "In our tests on 61 crystals, our DFT code and VASP agreed within 0.05 eV on a centre and 1 point on a share nine times in ten, but another choice of orbitals often changes a share by 10 to 60% of itself, and typically moves a centre by 0.1 eV, or by 0.3 for an early metal's d and 0.7 for a metal's p."}, "notes": ["Our DFT code projects the states on free atoms' orbitals, made orthogonal by Löwdin's method, and our own script averages over energy, so counts and shares are approximate.", "A shell's centre is the mean energy of the middle 80% of its filled states, over all its element's atoms, and its marks are the means around their 10% and 90% points. Its count includes its share of the bonds, so a formally empty shell has one too.", "What a shell has below the lowest energy that is counted, as in the 2s bands of N, O and F, is left out, so its count can be short.", "Energies are from the valence-band top, and states are counted down to −12 eV. A shell may have gaps between its marks, so its centre is a mean and needn't be a level. Weight in a distant band can pull a mark far out, and the centre too.", "The shares of the highest filled and the lowest empty state are means over any states that are degenerate with them. Those within 0.3 eV can differ, since a flatter band nearby can outweigh that state.", "The rest of the states lies in shells that aren't named, such as most elements' outer s, or in no orbital, as between the atoms. Most metals' empty p shells aren't projected on, so their neighbours' counts and shares take in part of that weight.", "These states are calculated without spin–orbit coupling, which would split Hf 5d and Ta 5d.", "The remaining notes are on the crystal's structure and ground state.", "In a wide-gap oxide of Ti, V, Nb, Ta, Mo or W, the gap in r²SCAN is typically 0 to 15% below the measured edge of absorption, by our tests."], "values": {"filled_shells": {"Hf 5d": {"electrons_per_atom": 1.7, "centre_eV": -3.8, "lower_mark_eV": -5.7, "upper_mark_eV": -1.1}, "Ta 5d": {"electrons_per_atom": 2.4, "centre_eV": -3.94, "lower_mark_eV": -5.8, "upper_mark_eV": -1.2}, "O 2p": {"electrons_per_atom": 4.9, "centre_eV": -3.33, "lower_mark_eV": -5.5, "upper_mark_eV": -1.1}, "N 2p": {"electrons_per_atom": 4.2, "centre_eV": -1.8, "lower_mark_eV": -4.9, "upper_mark_eV": -0.4}}, "shares_within_0.3_eV_of_the_valence_band_top_percent": {"N 2p": 56, "O 2p": 32, "Hf 5d": 5, "Ta 5d": 4, "the rest": 3}, "shares_within_0.3_eV_of_the_conduction_band_bottom_percent": {"Ta 5d": 67, "Hf 5d": 15, "O 2p": 8, "N 2p": 6, "the rest": 5}, "shares_of_the_highest_filled_state_percent": {"N 2p": 65, "O 2p": 26, "Hf 5d": 4, "Ta 5d": 3, "the rest": 3}, "shares_of_the_lowest_empty_state_percent": {"Ta 5d": 56, "Hf 5d": 24, "N 2p": 10, "O 2p": 4, "the rest": 6}}, "structure": {"cell": {"a": 5.043, "b": 5.09, "c": 5.278, "beta": 99.14}, "sites": [["Hf", "2a", 0.2181, 0, 0.0359], ["Ta", "2a", 0.2123, 0.5919, 0.5368], ["O", "2a", 0.0537, 0.292, 0.7713], ["O", "2a", 0.4258, 0.6969, 0.8948], ["O", "2a", 0.4415, 0.844, 0.3979], ["N", "2a", 0.0519, 0.3045, 0.2906]], "relaxed_in": "r²SCAN", "starting_structure": "a calculated one from the Materials Project"}, "ground_state": {"method": "r²SCAN", "program": "our DFT code", "energy_above_hull_meV_per_atom": 52, "magnetic_order": "none"}, "run_times": {"this_property": ["Our DFT code, r²SCAN single point with density of states (12 atoms, 5×5×5 k-mesh, 11×11×11 k-mesh for the density of states): 42 s on 16 vCPUs (AMD EPYC)."]}}